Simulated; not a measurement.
{"formula": "Li4SbS4", "space_group": "Cmcm", "property": "electric field gradients and quadrupole couplings", "method": {"name": "r²SCAN", "program": "dft", "known_error": "In our tests on 74 crystals, none a known magnet or with a U, 83 quadrupole couplings lay typically 10% from the measured ones, but small ones can be far off, and in four salts with nearly degenerate d orbitals Fe's Mössbauer splittings were mostly 1.6 to 3 times too large."}, "notes": ["The gradients are for atoms at rest. Vzz is the tensor's principal value of largest size. A coupling is the size of eQVzz/h, for the isotope's tabulated quadrupole moment Q (Stone, IAEA, INDC(NDS)-0833, 2021). A site's number counts its element's sites in the structure's order.", "Spin–orbit coupling is left out, which can move the gradients at and beside Sb. In our tests it moved some heavy elements' by next to nothing, and Bi's in Bi₂Se₃ by over half.", "The gradients are those of the magnetic state, whose order, uneven filling of the orbitals or slight distortion can give a site a gradient or an asymmetry that the structure's symmetry forbids. Where it makes a site's atoms differ, the largest is given. An NQR line leaves out the hyperfine field of that order, which would split it.", "The remaining notes are on the crystal's structure and ground state.", "r²SCAN can choose the wrong magnetic order, or give one to a crystal that really has none."], "caution": "The crystal's structure or ground state is in some doubt; see the notes after the results.", "values": {"sites": {"Li1": {"Vzz_1e21_V_per_m2": 0.059, "asymmetry": 0.28, "isotope": "7Li", "quadrupole_coupling_size_MHz": 0.057, "highest_NQR_line_MHz": 0.029}, "Li2": {"Vzz_1e21_V_per_m2": -0.094, "asymmetry": 0.24, "isotope": "7Li", "quadrupole_coupling_size_MHz": 0.091, "highest_NQR_line_MHz": 0.046}, "Sb": {"Vzz_1e21_V_per_m2": 3.72, "asymmetry": 0.63, "Vzz_axis": "along a", "isotope": "121Sb", "quadrupole_coupling_size_MHz": 48.9, "highest_NQR_line_MHz": 13.8}, "S1": {"Vzz_1e21_V_per_m2": 16.3, "asymmetry": 0.15, "isotope": "33S", "quadrupole_coupling_size_MHz": 27.4, "highest_NQR_line_MHz": 13.8}, "S2": {"Vzz_1e21_V_per_m2": 14.6, "asymmetry": 0.32, "isotope": "33S", "quadrupole_coupling_size_MHz": 24.4, "highest_NQR_line_MHz": 12.4}}}, "structure": {"cell": {"a": 10.613, "b": 8.804, "c": 7.809}, "sites": [["Li", "8e", 0.1517, 0, 0], ["Li", "8g", 0.1534, 0.2753, 0.25], ["Sb", "4c", 0, 0.6292, 0.25], ["S", "8f", 0, 0.2139, 0.0052], ["S", "8g", 0.2276, 0.5362, 0.25]], "relaxed_in": "r²SCAN", "starting_structure": "a calculated one from the Alexandria database"}, "ground_state": {"method": "r²SCAN", "program": "dft", "energy_above_hull_meV_per_atom": 86, "magnetic_order": "antiferromagnetic"}, "notes_on_the_results": {"notes": ["By Löwdin's projections, Sb's p orbital along the axis of Vzz holds 0.79 electrons, and the two across it 0.80 each on average. These counts move charge from anions to cations, so they compare only between sites with like neighbours, and to about 0.03 electron. In our tests an imbalance of under 0.2 electron followed the gradient poorly.", "The remaining notes are on the crystal's structure and ground state.", "In r²SCAN, a gap as narrow as this crystal's is often half the real one, or less."]}, "run_times": {"this_property": ["r²SCAN single point with electric field gradients (18 atoms, 128 k-points, spin-polarised): 38 s on 16 vCPUs (Intel Xeon).", "r²SCAN single point (18 atoms, 128 k-points, spin-polarised): 19 s on 16 vCPUs (AMD EPYC).", "Together these used 15 vCPU-minutes."]}}